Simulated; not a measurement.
{"formula": "BiCuPtSe3", "space_group": "P2_12_12_1", "property": "refractive index and optical absorption", "method": {"name": "r²SCAN by independent particles, moved to HSE06's gap, without excitons, local fields, phonons or spin–orbit coupling", "program": "dft", "known_error": "In our tests on 54 crystals with direct gaps over 1.2 eV, it missed the refractive index measured below the gap by 3% on average, while Abbe numbers were about a quarter too high, and absorption near the edge was often only half the measured."}, "notes": ["If p, d or f levels of Bi and Pt form a band edge, spin–orbit coupling mixes them, which can brighten a weak or forbidden transition, though not one that parity forbids, and can shrink the spread between polarisations.", "The onsets share the error of HSE06's gap. In our tests on nine compounds of Pd, Pt or Ir without moments, none an oxide, fluoride or chloride, HSE06 missed the measured gap by 0.3 eV on average, either way.", "Coordinates of k are in the reciprocal axes of the conventional cell.", "The remaining notes are on the crystal's structure and ground state.", "The ground state's band edges weren't searched for again with spin–orbit coupling, so its gap with that may be too wide. The ground state's two gaps alone don't show whether spin–orbit coupling has inverted the bands.", "r²SCAN puts Cu's and Ag's filled d levels too high, so such a compound's gap is typically 0.6 to 1.1 eV too narrow, and can close.", "With spin–orbit coupling a gap in r²SCAN is usually too narrow, unless the bands are inverted, so it needn't be nearer the real one than the gap without."], "caution": "Some of these results are doubtful; see the notes after them.", "structure": {"cell": {"a": 5.094, "b": 8.076, "c": 13.314}, "sites": [["Bi", "4a", 0.1098, 0.1213, 0.138], ["Cu", "4a", 0.0319, 0.1135, 0.4426], ["Pt", "4a", 0.0077, 0.6365, 0.7489], ["Se", "4a", 0.2389, 0.1364, 0.9126], ["Se", "4a", 0.2399, 0.634, 0.9121], ["Se", "4a", 0.2446, 0.3836, 0.7011]], "relaxed_in": "r²SCAN", "starting_structure": "a calculated one from the Open Quantum Materials Database"}, "values": {"refractive_index_at_long_wavelengths": 4.34, "electronic_permittivity": 18.9, "refractive_index_at_589_nm": 4.64, "refractive_index_at_589_nm_by_polarisation": {"along a": 4.51, "along b": 4.63, "along c": 4.78}, "birefringence_at_long_wavelengths": 0.281, "birefringence_at_589_nm": 0.27, "abbe_number": null, "onset_of_direct_absorption_at_1_per_μm_eV": 1.1, "onset_above_band_gap_eV": 0.13, "onset_of_direct_absorption_at_10_per_μm_eV": 1.37, "direct_absorption_at_589_nm_per_μm": 52, "efficiency_of_an_ideal_solar_cell_0.5_μm_thick_by_direct_absorption_percent": 27.3}, "ground_state": {"method": "r²SCAN", "program": "dft", "energy_above_hull_meV_per_atom": 0, "magnetic_order": "none"}, "notes_on_the_results": {"notes": ["Every transition is moved up by 0.50 eV, which makes the least direct gap 1.02 eV, as in HSE06. The band gap in HSE06 is 0.97 eV, and without phonons nothing is absorbed between the two.", "The transition across r²SCAN's least direct gap, at a point near k = (0.29, 0, 0), is weak: its Kane energy 2|p|²/m is 0.03 eV, as a mean over polarisations (0.00 along a, 0.08 along b and 0.00 along c). The first transition at that point whose mean Kane energy is 1 eV or more lies 0.43 eV higher.", "Some polarisation reaches 1 per μm at 1.08 eV, and at 1.26 eV all of them do, a spread of 0.18 eV. By axis, it is first reached at 1.22 eV along a, 1.08 eV along b and 1.26 eV along c.", "Up to 8 eV, the mean ε₂, smoothed by 0.1 eV, has peaks of 24 at 1.7 eV and 23 at 2.2 eV.", "Light of 589 nm lies above the direct gap, so the index there is the real part of a complex one, which we haven't tested and which can change fast with the wavelength. The mean index doesn't rise from 656 nm to 486, where it is 4.41 and 3.78, so it has no Abbe number.", "Sunlight (AM1.5G) offers 49.7 mA/cm² above the band gap of 0.97 eV, of which a film 500 nm thick on a mirror, with no reflection at its front, absorbs 43.5. With only the radiative loss of a perfect absorber with that gap, a film's efficiency would be 27.3%.", "Spin–orbit coupling, which is left out, narrows the least direct gap by 0.28 eV, and may move the onsets by as much.", "Spin–orbit coupling may invert these bands, which would make this spectrum's edge false."]}, "run_times": {"this_property": ["HSE06 single point with band energies (24 atoms, 30 k-points, bands at 13 k-points): 1.8 min on 32 vCPUs (AMD EPYC).", "HSE06 single point (24 atoms, 30 k-points): 62 s on 32 vCPUs (AMD EPYC).", "r²SCAN single point with independent-particle optics (24 atoms, 60 k-points, 30-point k-mesh for the optics, 322 bands, k·p interpolation between the k-points): 4.7 min on 4 vCPUs (AMD EPYC).", "r²SCAN single point with independent-particle optics (24 atoms, 60 k-points, 1 k-point for the optics, 55 empty bands): 3.7 min on 4 vCPUs (AMD EPYC).", "Together these used 2.1 vCPU-hours."]}}